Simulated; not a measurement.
{"formula": "CuMn4S8", "space_group": "F-43m", "property": "plasma frequency and Fermi velocity", "method": {"name": "r²SCAN", "program": "The DFT code and BoltzTraP2 26.3.1", "known_error": "In our tests on 28 metals, its plasma frequencies missed the measured ones by 13% in the median and were mostly too high, most of all in the magnets Fe and FeSn, at 1.7 and 2.6 times the measured."}, "notes": ["BoltzTraP2 interpolated the bands from 45 irreducible k-points. The sums over the Fermi surface are at 300 K, without spin–orbit coupling. The plasma frequency is Drude's, unscreened. All electrons are taken to have one mean free path λ, which isn't calculated. Correlations that make electrons heavier are left out.", "These are the figures of the magnetic order that is given, and can change much with that order.", "The remaining notes are on the crystal's structure and ground state.", "Without a U, r²SCAN can turn an insulating sulfide or selenide with moments into a metal, as r²SCAN did GaV₄S₈ in our tests, though most such metals had no gap in HSE06 either.", "r²SCAN can give a metal moments that are too large, or that the real one lacks, and can choose the wrong order."], "structure": {"cell": {"a": 9.762}, "sites": [["Cu", "4a", 0, 0, 0], ["Mn", "16e", 0.3784, 0.3784, 0.3784], ["S", "16e", 0.1329, 0.1329, 0.1329], ["S", "16e", 0.619, 0.619, 0.619]], "relaxed_in": "r²SCAN", "starting_structure": "a calculated one from the Alexandria database"}, "values": {"plasma_frequency_eV": 2.18, "rms_fermi_velocity_1e5_m_per_s": 3.22, "resistivity_times_mean_free_path_1e-16_ohm_m2": 34.3, "spin_polarisation_of_current_percent": 96}, "ground_state": {"method": "r²SCAN", "program": "dft", "energy_above_hull_meV_per_atom": 6, "magnetic_order": "ferromagnetic"}, "notes_on_the_results": {"notes": ["The mean plasma frequency is 2.16 eV for the majority spin and 0.30 eV for the minority spin, which add in squares. In these sums the two spins have 0.30 and 0.01 states per eV and atom, with root-mean-square velocities of 3.26 and 2.11 × 10⁵ m/s. With one relaxation time, the current's spin polarisation is 96%, in favour of the majority spin."]}, "run_times": {"this_property": ["r²SCAN single point with band energies, 3 runs (13 atoms, 8×8×8 k-mesh, spin-polarised): from 17 s (bands at 20 k-points) to 78 s (bands at 320 k-points) on 16 vCPUs (AMD EPYC), summing to 1.9 min.", "BoltzTraP2, band interpolation and Boltzmann transport, 2 runs (13 atoms, 14 bands): 4 s (20 irreducible k-points) and 4 s (45 irreducible k-points) on 4 vCPUs (AMD EPYC).", "Together these used 32 vCPU-minutes."]}}